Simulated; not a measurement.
{"formula": "EuGa2As2O7", "space_group": "R32", "property": "magnetic ground state among collinear orders", "method": {"name": "r²SCAN", "program": "dft", "known_error": "On compounds whose moments are Eu's in our tests, it told rightly whether a magnet has a net moment or is an antiferromagnet in 40 of 65, gave a net moment to 25 of the 51 antiferromagnets, and gave moments to all 6 that have no magnetic order. Its competing phases and elements may have used any of our builds. Put on one zero, their energies agreed within 0.13 meV per atom in nine of ten, but about one magnetic run in fifty ended in another state."}, "notes": ["The moments are spins alone, and a site's is that within a sphere whose radius is about 0.4 of its atom's shortest bond.", "r²SCAN can make the volume of a compound of divalent Eu 5% too small.", "r²SCAN puts europium's filled 4f states too high, so the real gap may be much wider than r²SCAN's."], "caution": "Some of these results are doubtful; see the notes after them.", "structure": {"cell": {"a": 5.255, "c": 24.206}, "sites": [["Eu", "3a", 0, 0, 0], ["Ga", "6c", 0, 0, 0.4271], ["As", "6c", 0, 0, 0.231], ["O", "3b", 0, 0, 0.5], ["O", "18f", 0.0212, 0.3989, 0.9356]], "relaxed_in": "r²SCAN", "starting_structure": "a calculated one from the Alexandria database"}, "values": {"magnetic_order": "ferromagnetic", "kind_of_order_is_decided_in_this_method": false, "net_moment_μB_per_formula_unit": 7.0, "magnetisation_T": 0.42, "site_moments_μB": {"Eu": 6.79}, "list_of_orders": [{"order": "parallel spins", "energy_meV_per_magnetic_atom": 0}, {"order": "spins opposed in none of the Eu–Eu pairs at 5.25 Å and all at 8.62 Å", "energy_meV_per_magnetic_atom": 0.1}, {"order": "spins opposed in 2/3 of the Eu–Eu pairs at 5.25 Å and 2/3 at 8.62 Å", "energy_meV_per_magnetic_atom": 0.7}, {"order": "spins opposed in 2/3 of the Eu–Eu pairs at 5.25 Å and 1/3 at 8.62 Å", "energy_meV_per_magnetic_atom": 0.7}]}, "ground_state": {"method": "r²SCAN", "program": "dft", "energy_above_hull_meV_per_atom": 48}, "notes_on_the_results": {"notes": ["By their coarse meshes of k-points, the list's energies can be several meV off.", "The lowest orders that were compared lie within 1 meV per magnetic atom of each other, so in this method the crystal would order only below about 10 K, if at all, unless other pairs of spins couple more strongly.", "The magnetic order is undecided, since the lowest states are too close to rank with confidence. One of them has opposed spins and no net moment, and the values are for another.", "This is the lowest state found from four collinear starts. The list's distances and energies, per Eu, are from rougher runs with fewer k-points, on the structure relaxed from parallel spins. With the full k-points, and relaxed only where that promised a gain, the best other state lies 0.1 meV per Eu higher."]}}